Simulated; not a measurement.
{"formula": "La4P2Te", "space_group": "R-3m", "property": "relaxed structure and formation energy", "method": {"name": "r²SCAN+rVV10", "program": "dft", "known_error": "On layered crystals in our tests, it missed measured formation enthalpies by 0.08 eV per atom and volumes by 1.9% on average. Its competing phases and elements may have used any of our builds. Put on one zero, their energies agreed within 0.13 meV per atom in nine of ten, but about one magnetic run in fifty ended in another state."}, "notes": ["A learned potential took the relaxation's first steps, and DFT finished it. No distortion of lower symmetry was looked for, except any that an order of spins or orbitals brings, so the crystal may be unstable against one.", "The values with spin–orbit coupling rest on a further run, with no atom moved and the spins started along c. All the others leave it out.", "The hull is built from a list of measured and predicted phases of these elements, in the same method. Most of those were relaxed by a learned potential and then loosely by DFT, which in a few left the potential's cell as it was.", "The states at the Fermi level are averaged over about 0.1 eV.", "A label such as La1 counts that element's sites, in the structure's order.", "The formation energy is relative to double hcp La, black P (measured enthalpies usually start from red P or else from white P, which lies higher) and trigonal Te.", "Our list of phases has no other structure of this formula, so none was compared.", "r²SCAN+rVV10 can give a metal moments that are too large, or that the real one lacks, and can choose the wrong order."], "caution": "Some of these results are doubtful; see the notes after them.", "values": {"formation_energy_eV_per_atom": -1.576, "energy_above_hull_meV_per_atom": 53, "cohesive_energy_eV_per_atom": 5.36, "band_gap_eV": 0.0, "states_at_fermi_level_per_eV_per_atom": 0.46, "unenhanced_sommerfeld_coefficient_mJ_per_K2_per_mol_of_atoms": 1.09, "density_g_per_cm3": 5.54, "volume_Å3_per_atom": 31.93, "magnetic_order": "ferromagnetic", "kind_of_order_is_decided_in_this_method": false, "net_moment_μB_per_formula_unit": 2.26, "formation_energy_with_spin_orbit_eV_per_atom": -1.576, "band_gap_with_spin_orbit_eV": 0.0, "states_at_fermi_level_with_spin_orbit_per_eV_per_atom": 0.47, "dimensions_of_bonding": 2, "is_polar": false, "nearest_neighbours_Å": {"La–P": 2.96, "La–Te": 3.27}, "neighbours": {"La1": "3 P at 2.96 Å [LaP₃, with angles of 92°]", "La2": "3 P at 2.96 Å and 3 Te at 3.27 Å [LaP₃Te₃ octahedron, angles 82 to 93°]", "P": "6 La at 2.96 Å", "Te": "6 La at 3.27 Å"}, "lowest_mixture_of_other_formulas": [{"formula": "La3P2Te", "space_group": "P-3m1", "share_of_atoms": 0.857, "formation_energy_eV_per_atom": -1.9, "structure_is_from": "OQMD"}, {"formula": "La", "share_of_atoms": 0.143}], "energy_above_that_mixture_meV_per_atom": 53}, "structure": {"cell": {"a": 4.278, "c": 42.301}, "sites": [["La", "6c", 0, 0, 0.128], ["La", "6c", 0, 0, 0.2828], ["P", "6c", 0, 0, 0.4225], ["Te", "3a", 0, 0, 0]], "relaxed_in": "r²SCAN+rVV10", "before_relaxation": {"source": "a calculated one from the Alexandria database", "space_group": "R-3m", "cell": {"a": 4.277, "c": 42.673}, "sites": [["La", "6c", 0, 0, 0.1266], ["La", "6c", 0, 0, 0.283], ["P", "6c", 0, 0, 0.4223], ["Te", "3a", 0, 0, 0]]}}, "notes_on_the_results": {"notes": ["Through its 3 P, La1 shares edges with 3 La, and corners with 9 La (La–P–La 92 to 180°). Through its 3 P and 3 Te, La2 shares edges with 12 La, and corners with 6 La (La–P/Te–La 180°).", "The strongest bonds, judged by their lengths, form layers, and the shortest contact between those is La–La at 4.10 Å.", "The magnetic order is undecided, since the lowest states are too close to rank with confidence."]}, "run_times": {"relaxation_and_ground_state": ["The learned potential PET-MAD, first guess at the structure, which DFT may not use (7 atoms): 11 s on 4 vCPUs (AMD EPYC).", "r²SCAN+rVV10 single point, 4 runs (7 atoms): from 11 s (128 k-points, light settings) to 25 s (128 k-points, spin-polarised, light settings) on 4 vCPUs (AMD EPYC), summing to 74 s.", "r²SCAN+rVV10 single point, 10 runs (spin-polarised): from 8 s (14 atoms, 64 k-points, light settings) to 37 s (28 atoms, 32 k-points, light settings) on 16 vCPUs, summing to 2.8 min.", "r²SCAN+rVV10 relaxation (7 atoms, 196 k-points, spin-polarised, 6 steps): 19 s on 16 vCPUs (AMD EPYC).", "r²SCAN+rVV10 single point with band energies (7 atoms, 512 k-points, bands at 111 k-points, spin-polarised): 16 s on 16 vCPUs (AMD EPYC).", "r²SCAN+rVV10 single point with density of states (7 atoms, 100 k-points, 800-point k-mesh for the density of states, spin-polarised): 11 s on 16 vCPUs (AMD EPYC).", "r²SCAN+rVV10+SOC single point with density of states (7 atoms, 100 k-points, 800-point k-mesh for the density of states): 37 s on 16 vCPUs (AMD EPYC).", "Together these used 73 vCPU-minutes."]}}